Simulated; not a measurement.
{"formula": "Ca6GaN5", "space_group": "P6_3/mcm", "property": "point defect", "of": {"defect": "Mg on Ga's site"}, "method": {"name": "HSE06 supercell at one k-point, with the atoms held where r²SCAN left them after a search in PBEsol, and corrected for its size", "program": "VASP 6.6.1, with our DFT code for the band gap and the permittivities, and pydefect 0.10.1 for the correction", "known_error": "Only two deep acceptors' levels were checked, which were 0.06 and 0.13 eV deeper than measured; it binds localised holes less deeply than our study in r²SCAN, by up to 2 eV in the widest gaps."}, "notes": ["Charges from +1 to −1 were calculated, in a supercell of 72 atoms whose images lie 10.9 Å apart. There, at one mean-value k-point, away from Γ, VASP relaxed nine defect structures with PBEsol, and then, with r²SCAN, the best at each charge that the defect held. A relaxation stops, often at its first step in the second functional, once it is predicted to gain under 4 meV more in the first or 8 meV in the second, and that gain is counted. One that runs out of steps may have up to 50 meV left. The size correction (after Kumagai and Oba) uses a static permittivity of 13.4 to 14.7 by axis.", "Only the nearest neighbours are listed, so longer bonds may be left out."], "structure": {"cell": {"a": 6.287, "c": 12.131}, "sites": [["Ca", "12k", 0.4099, 0, 0.1228], ["Ga", "2a", 0, 0, 0.25], ["N", "4d", "1/3", "2/3", 0], ["N", "6g", 0.7036, 0, 0.25]], "relaxed_in": "r²SCAN", "starting_structure": "a calculated one from the Materials Project"}, "values": {"host_band_gap_eV": 1.63, "stable_charges": [0, -1], "further_charges_may_be_stable": true, "transition_levels": [{"charges": "0/-1", "above_valence_band_eV": 0.52, "below_conduction_band_eV": 1.11}]}, "ground_state": {"method": "r²SCAN", "program": "our DFT code", "energy_above_hull_meV_per_atom": 0, "magnetic_order": "none"}, "notes_on_the_results": {"notes": ["VASP then ran HSE06 on three of the defect's structures and on the perfect cell, with the atoms held. Those are the states that were stable in r²SCAN or might become so, and the hybrid hasn't tested any other charge. The valence-band top is the perfect cell's highest level, moved by r²SCAN's step from its k-point to the true top, and the gap of 1.6 eV is HSE06's by our DFT code.", "As the Fermi level rises through the gap, the defect's charge goes from 0 to −1. (0/−1) lies 0.52 eV above the valence-band top and 1.11 eV below the conduction-band bottom. No positive state was found to be stable in the gap (but no starting structure put a second hole into the first one's distortion).", "Counting from the valence-band top, the study from r²SCAN's energies, in the same gap, has (0/−1) at 0.63 eV. That study's energy at a charge of 0 isn't plain r²SCAN's, whose self-interaction tends to spread a carrier. The trapped hole's energy is taken from its orbital, as calculated in the same structure without that carrier.", "At a charge of −1, it has 3 N at 1.96 Å, where Ga had 3 N at 1.86 Å. At a charge of 0, with one unpaired electron and 86% of the atoms' spin on two N, it has 3 N at 1.92 to 1.95 Å, where Ga had 3 N at 1.86 Å.", "With self-interaction taken out, the study in r²SCAN traps a hole 0.63 eV from the valence-band top, at a charge of 0. Methods can differ by half an eV or more on such a carrier, even on one structure.", "The remaining notes are on the crystal's structure and ground state.", "At its size, the gap in r²SCAN is typically 20 to 40% too narrow, by our tests, and can be under half the real one."]}, "run_times": {"this_property": ["Our DFT code, r²SCAN single point (24 atoms, 32 k-points): 11 s on 4 vCPUs (AMD EPYC).", "Our DFT code, HSE06 single point with band energies (24 atoms, 75 k-points, bands at 1 k-point): 2.5 min on 16 vCPUs (AMD EPYC).", "Our DFT code, r²SCAN single point with band energies (24 atoms, 75 k-points, bands at 4 k-points): 15 s on 4 vCPUs (AMD EPYC).", "Our DFT code, r²SCAN DFPT Γ-point phonons, permittivity and Born charges with their ground state (24 atoms, 75 k-points, further k-points of its own for the field's response): 82 s on 16 vCPUs (AMD EPYC).", "pydefect, finite-size charge corrections, 13 runs: 2 to 4 s each on 4 vCPUs (AMD EPYC), summing to 29 s.", "Its runs, timed or not, include those on the perfect crystal, and the semilocal search for the defect's structures."]}}